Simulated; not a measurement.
{"formula": "Rb2NiPdCl6", "space_group": "Fm-3m", "property": "magnetic ground state among collinear orders", "method": {"name": "r²SCAN+U (U = 2.4 eV on Ni)", "program": "dft", "known_error": "On oxides and halides with a U in our tests, it told rightly whether a magnet has a net moment or is an antiferromagnet in 158 of 184, missed measured ordered moments by 0.3 μB on average, and gave an order to 10 of 11 that really have none. Its competing phases and elements may have used any of our builds. Put on one zero, their energies agreed within 0.13 meV per atom in nine of ten, but about one magnetic run in fifty ended in another state."}, "notes": ["The moments are spins alone, and a site's is that within a sphere whose radius is about 0.4 of its atom's shortest bond."], "caution": "Some of these results are doubtful; see the notes after them.", "values": {"magnetic_order": "ferrimagnetic", "kind_of_order_is_decided_in_this_method": true, "net_moment_μB_per_formula_unit": 0.0, "site_moments_μB": {"Ni": 1.54, "Pd": -1.14, "Cl": -0.05}, "list_of_orders": [{"order": "the ground state's order (spins opposed in all of the Ni–Pd pairs at 4.93 Å and none of the Pd–Pd pairs at 6.98 Å)", "energy_meV_per_magnetic_atom": 0}, {"order": "spins opposed in 2/3 of the Ni–Pd pairs at 4.93 Å and 2/3 of the Pd–Pd pairs at 6.98 Å", "energy_meV_per_magnetic_atom": 74}, {"order": "spins opposed in half of the Ni–Pd pairs at 4.93 Å and half of the Pd–Pd pairs at 6.98 Å", "energy_meV_per_magnetic_atom": 121}]}, "structure": {"cell": {"a": 9.864}, "sites": [["Rb", "8c", 0.25, 0.25, 0.25], ["Ni", "4a", 0, 0, 0], ["Pd", "4b", 0.5, 0.5, 0.5], ["Cl", "24e", 0.2447, 0, 0]], "relaxed_in": "r²SCAN+U (U = 2.4 eV on Ni)", "starting_structure": "a calculated one from the Open Quantum Materials Database"}, "ground_state": {"method": "r²SCAN+U", "program": "dft", "energy_above_hull_meV_per_atom": 51}, "notes_on_the_results": {"notes": ["By their coarse meshes of k-points, the list's energies can be several meV off.", "Spins are opposed in all of the Ni–Pd pairs at 4.93 Å and in none of the Ni–Ni pairs at 6.98 Å. The pairs that Cl bridges at over 140° are Ni–Cl–Pd at 4.93 Å (180°), all opposed.", "This is the lowest state found from seven collinear starts. The list's distances and energies, per Ni or Pd atom, are from rougher runs with fewer k-points, on the structure relaxed from parallel spins. Some spins of a parallel start turned over by themselves, so there is no relaxed parallel state to compare with. The list leaves out further states, from +137 up.", "The crystal has moments on Pd, which has no U, and in our tests on such compounds the gap in r²SCAN+U was typically a third of HSE06's."]}}